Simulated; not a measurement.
{"formula": "CuSn2", "space_group": "I4/mcm", "property": "orbital make-up of the electronic states", "method": {"name": "r²SCAN, with Löwdin's projections of the states", "program": "our DFT code", "known_error": "In our tests on 61 crystals, our DFT code and VASP agreed within 0.05 eV on a centre and 1 point on a share nine times in ten, but another choice of orbitals often changes a share by 10 to 60% of itself, and typically moves a centre by 0.1 eV, or by 0.3 for an early metal's d and 0.7 for a metal's p."}, "notes": ["Our DFT code projects the states on free atoms' orbitals, made orthogonal by Löwdin's method, and our own script averages over energy, so counts and shares are approximate.", "A shell's centre is the mean energy of the middle 80% of its filled states, over all its element's atoms, and its marks are the means around their 10% and 90% points. Its count includes its share of the bonds, so a formally empty shell has one too.", "Energies are from the Fermi level, and states are counted down to −12 eV, or −17 for Sn 5s and Sn 5p. A shell may have gaps between its marks, so its centre is a mean and needn't be a level. Weight in a distant band can pull a mark far out, and the centre too.", "Densities of states are of both spins, and are converged to about 5%, except beside narrow peaks and in dips. Those at the Fermi level are averaged over about 0.1 eV, so beside a steep edge they take in its tail.", "The rest of the states lies in shells that aren't named, such as most elements' outer s, or in no orbital, as between the atoms. Most metals' empty p shells aren't projected on, so their neighbours' counts and shares take in part of that weight.", "These states are calculated without spin–orbit coupling, which would split Sn 5p.", "The remaining notes are on the crystal's structure and ground state.", "r²SCAN puts grey tin, the reference for Sn, about 0.1 eV per atom too far below white tin, the metal (against the real difference in Mehl et al., arXiv:2010.07168). So a metal's formation energy can be about 0.1 eV too high for each Sn atom, as our fit to measured intermetallics also finds, with a wide scatter. That changes its energy above the hull only where elemental Sn is a competing phase."], "caution": "The crystal's structure or ground state is in some doubt; see the notes after the results.", "values": {"filled_shells": {"Cu 3d": {"electrons_per_atom": 9.7, "centre_eV": -3.46, "lower_mark_eV": -4.3, "upper_mark_eV": -2.5}, "Sn 5s": {"electrons_per_atom": 1.7, "centre_eV": -6.8, "lower_mark_eV": -10.3, "upper_mark_eV": -1.6}, "Sn 5p": {"electrons_per_atom": 2.5, "centre_eV": -3.72, "lower_mark_eV": -8.6, "upper_mark_eV": -0.7}}, "states_at_the_fermi_level_per_eV_per_atom": 0.38, "mean_states_per_eV_per_atom_in_ranges_from_the_fermi_level": {"−1.5 to 0 eV": 0.4, "−0.3 to 0 eV": 0.37, "0 to 0.3 eV": 0.38, "0 to 1.5 eV": 0.4}, "shares_at_the_fermi_level_percent": {"Sn 5p": 62, "Sn 5s": 19, "Cu 3d": 9, "the rest": 10}, "states_at_the_fermi_level_per_eV_per_atom_of_its_element": {"Cu 3d": 0.1, "Sn 5s": 0.11, "Sn 5p": 0.35}}, "structure": {"cell": {"a": 6.774, "c": 5.434}, "sites": [["Cu", "4a", 0, 0, 0.25], ["Sn", "8h", 0.164, 0.664, 0]], "relaxed_in": "r²SCAN", "starting_structure": "a calculated one from the Alexandria database"}, "ground_state": {"method": "r²SCAN", "program": "our DFT code", "energy_above_hull_meV_per_atom": 156, "magnetic_order": "none"}, "notes_on_the_results": {"notes": ["Within 1.5 eV of the Fermi level the density of states, per eV and atom and averaged over about 0.1 eV, is highest (0.47) at +1.15 eV. Within 1.5 eV of the Fermi level it is lowest (0.35) at +0.65 eV.", "The remaining notes are on the crystal's structure and ground state.", "Another structure of this formula, one from Alexandria in space group R-3m, lies 63 meV per atom below the crystal."]}, "run_times": {"this_property": ["Our DFT code, r²SCAN single point with density of states (6 atoms, 9×9×9 k-mesh, 16×16×16 k-mesh for the density of states): 21 s on 16 vCPUs (Intel Xeon)."]}}